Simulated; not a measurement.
{"formula": "Rb2FeI4", "space_group": "P2_1", "property": "altermagnetism and spin splitting", "method": {"name": "r²SCAN+U+rVV10 (U = 2.5 eV on Fe)", "program": "dft", "known_error": "Its classing of a given order agreed with a second analysis for all 137 antiferromagnets in our tests, and r²SCAN overstated the largest splitting by 40% in the one metal that we set against photoemission (Yang et al., arXiv:2405.12575)."}, "notes": ["These values belong to the calculated collinear order, which may well not be the real one, and another order would have others.", "A mean splitting is over a k-mesh with points where symmetry allows no splitting, which in our tests made it typically 5% too low, and can hide most of a small one.", "The remaining notes are on the crystal's structure and ground state.", "In our tests on five chlorides and bromides, the gap in r²SCAN with a U was up to 1.5 eV too narrow.", "With spin–orbit coupling a gap in r²SCAN+U+rVV10 is usually too narrow, so it needn't be nearer the real one than the gap without.", "r²SCAN+U+rVV10 can choose the wrong magnetic order, or give one to a crystal that really has none."], "caution": "Some of these results are doubtful; see the notes after them.", "values": {"is_altermagnet": true, "largest_spin_moment_within_a_sphere_μB": 3.58, "wave_type": "d", "mean_splitting_in_the_top_1_eV_of_filled_states_eV": 0.01, "mean_splitting_in_the_bottom_1_eV_of_empty_states_eV": 0.004, "largest_splitting_in_those_filled_states_eV": 0.069, "is_clearly_below_other_sorts_of_order": false, "best_other_order_less_best_altermagnet_meV_per_magnetic_atom": -0.1}, "structure": {"cell": {"a": 7.684, "b": 8.155, "c": 10.189, "beta": 109.64}, "sites": [["Rb", "2a", 0.202, 0, 0.0432], ["Rb", "2a", 0.2796, -0.0058, 0.5785], ["Fe", "2a", 0.2106, 0.5207, 0.7917], ["I", "2a", 0.0008, 0.7548, 0.2684], ["I", "2a", 0.0329, 0.2656, 0.2756], ["I", "2a", 0.3826, 0.5432, 0.0655], ["I", "2a", 0.4169, 0.5263, 0.63]], "relaxed_in": "r²SCAN+U+rVV10 (U = 2.5 eV on Fe)", "starting_structure": "a calculated one from the Materials Project"}, "ground_state": {"method": "r²SCAN+U+rVV10", "program": "dft", "energy_above_hull_meV_per_atom": 0, "magnetic_order": "antiferromagnetic"}, "notes_on_the_results": {"notes": ["In the calculated order, spins are opposed in all of the Fe–Fe pairs at 6.46 Å and in all at 7.04 Å. The real crystal's pattern can be another.", "It is an altermagnet, of d-wave type. No translation or inversion takes one spin's atoms to the other's, but a twofold screw rotation does. So the two spins' bands are split, with a sign that changes across two surfaces through Γ. Of the orders that were searched, the best that isn't an altermagnet lies within 0.5 meV per Fe of it, which is too close to rank. That compares the best order of each sort on the structure and k-points of the search's rougher runs, and so leaves out what each gains by relaxing. An order that alternates from cell to cell is no altermagnet. For each of the 7 distinct ways to double the cell, the one that is most like this order was also run, with no atom moved from this order's own relaxed structure. The lowest of those, which alternates across the (1 1 −1) planes, lies within 0.5 meV per Fe of it, which is too close to rank. The energy that is given for the best other order counts the lowest of the doubled cells too.", "The splittings leave out spin–orbit coupling, and are between each band and the same band of the other spin at its k-point. The largest splitting found in the top 1 eV of the filled states is 0.069 eV, between −0.86 and −0.79 eV from the valence top, at a point near k = (0.35, 0.3, −0.25). Bands are paired in order of energy, which understates a splitting where they cross. Here k is in the reciprocal axes of the conventional cell."]}, "run_times": {"this_property": ["r²SCAN+U+rVV10 single point, 8 runs (spin-polarised): from 40 s (14 atoms, 48 k-points) to 92 s (28 atoms, 24 k-points) on 16 vCPUs (AMD EPYC), summing to 8.2 min."]}}